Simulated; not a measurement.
{"formula": "Sc3Ni2Si4", "space_group": "C2/m", "property": "orbital make-up of the electronic states", "method": {"name": "r²SCAN, with Löwdin's projections of the states", "program": "our DFT code", "known_error": "In our tests on 61 crystals, our DFT code and VASP agreed within 0.05 eV on a centre and 1 point on a share nine times in ten, but another choice of orbitals often changes a share by 10 to 60% of itself, and typically moves a centre by 0.1 eV, or by 0.3 for an early metal's d and 0.7 for a metal's p."}, "notes": ["Our DFT code projects the states on free atoms' orbitals, made orthogonal by Löwdin's method, and our own script averages over energy, so counts and shares are approximate.", "A shell's centre is the mean energy of the middle 80% of its filled states, over all its element's atoms, and its marks are the means around their 10% and 90% points. Its count includes its share of the bonds, so a formally empty shell has one too.", "Energies are from the Fermi level, and states are counted down to −12 eV, or −17 for Sc 3d and Si 3p. A shell may have gaps between its marks, so its centre is a mean and needn't be a level. Weight in a distant band can pull a mark far out, and the centre too.", "Densities of states are of both spins, and are converged to about 5%, except beside narrow peaks and in dips. Those at the Fermi level are averaged over about 0.1 eV, so beside a steep edge they take in its tail.", "The rest of the states lies in shells that aren't named, such as most elements' outer s, or in no orbital, as between the atoms. Most metals' empty p shells aren't projected on, so their neighbours' counts and shares take in part of that weight.", "The d shell of Sc is wide enough to take in part of the neighbours' states, so its weight in the filled states and at the Fermi level can be too high."], "caution": "The crystal's structure or ground state is in some doubt; see the notes after the results.", "values": {"filled_shells": {"Sc 3d": {"electrons_per_atom": 2.0, "centre_eV": -2.21, "lower_mark_eV": -6.7, "upper_mark_eV": -0.3}, "Ni 3d": {"electrons_per_atom": 8.9, "centre_eV": -2.48, "lower_mark_eV": -3.9, "upper_mark_eV": -1.0}, "Si 3p": {"electrons_per_atom": 3.1, "centre_eV": -3.51, "lower_mark_eV": -6.9, "upper_mark_eV": -1.0}}, "states_at_the_fermi_level_per_eV_per_atom": 0.39, "mean_states_per_eV_per_atom_in_ranges_from_the_fermi_level": {"−1.5 to 0 eV": 0.58, "−0.3 to 0 eV": 0.53, "0 to 0.3 eV": 0.4, "0 to 1.5 eV": 0.4}, "shares_at_the_fermi_level_percent": {"Sc 3d": 46, "Ni 3d": 25, "Si 3p": 21, "the rest": 8}, "states_at_the_fermi_level_per_eV_per_atom_of_its_element": {"Sc 3d": 0.53, "Ni 3d": 0.43, "Si 3p": 0.18}}, "structure": {"cell": {"a": 9.91, "b": 3.899, "c": 7.517, "beta": 106.74}, "sites": [["Sc", "2a", 0, 0, 0], ["Sc", "4i", 0.3774, 0, 0.3062], ["Ni", "4i", 0.3099, 0, 0.6349], ["Si", "4i", 0.087, 0, 0.4068], ["Si", "4i", 0.2844, 0, 0.9262]], "relaxed_in": "r²SCAN", "starting_structure": "a calculated one from the Alexandria database"}, "ground_state": {"method": "r²SCAN", "program": "our DFT code", "energy_above_hull_meV_per_atom": 24, "magnetic_order": "none"}, "notes_on_the_results": {"notes": ["Within 1.5 eV of the Fermi level the density of states, per eV and atom and averaged over about 0.1 eV, is highest (0.75) at −0.40 eV. Within 1.5 eV of the Fermi level it is lowest (0.27) at +1.30 eV.", "The remaining notes are on the crystal's structure and ground state.", "The crystal lies 24 meV per atom above another structure of this formula, one from the Materials Project in space group Pnma."]}, "run_times": {"this_property": ["Our DFT code, r²SCAN single point with density of states (9 atoms, 500 k-points, 2,916-point k-mesh for the density of states): 31 s on 16 vCPUs (AMD EPYC)."]}}